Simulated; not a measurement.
{"formula": "Hf2Ni3Ag", "space_group": "P4mm", "property": "orbital make-up of the electronic states", "method": {"name": "r²SCAN, with Löwdin's projections of the states", "program": "our DFT code", "known_error": "In our tests on 61 crystals, our DFT code and VASP agreed within 0.05 eV on a centre and 1 point on a share nine times in ten, but another choice of orbitals often changes a share by 10 to 60% of itself, and typically moves a centre by 0.1 eV, or by 0.3 for an early metal's d and 0.7 for a metal's p."}, "notes": ["Our DFT code projects the states on free atoms' orbitals, made orthogonal by Löwdin's method, and our own script averages over energy, so counts and shares are approximate.", "A shell's centre is the mean energy of the middle 80% of its filled states, over all its element's atoms, and its marks are the means around their 10% and 90% points. Its count includes its share of the bonds, so a formally empty shell has one too.", "Energies are from the Fermi level, and states are counted down to −12 eV, or −17 for Hf 5d. A shell may have gaps between its marks, so its centre is a mean and needn't be a level. Weight in a distant band can pull a mark far out, and the centre too.", "Densities of states are of both spins, and are converged to about 5%, except beside narrow peaks and in dips. Those at the Fermi level are averaged over about 0.1 eV, so beside a steep edge they take in its tail.", "The rest of the states lies in shells that aren't named, such as most elements' outer s, or in no orbital, as between the atoms. Most metals' empty p shells aren't projected on, so their neighbours' counts and shares take in part of that weight.", "These states are calculated without spin–orbit coupling, which would split Hf 5d."], "values": {"filled_shells": {"Hf 5d": {"electrons_per_atom": 3.2, "centre_eV": -2.46, "lower_mark_eV": -5.0, "upper_mark_eV": -0.5}, "Ni 3d": {"electrons_per_atom": 8.9, "centre_eV": -1.74, "lower_mark_eV": -3.0, "upper_mark_eV": -0.8}, "Ag 4d": {"electrons_per_atom": 9.7, "centre_eV": -5.44, "lower_mark_eV": -6.0, "upper_mark_eV": -3.9}}, "states_at_the_fermi_level_per_eV_per_atom": 0.39, "mean_states_per_eV_per_atom_in_ranges_from_the_fermi_level": {"−1.5 to 0 eV": 1.6, "−0.3 to 0 eV": 0.54, "0 to 0.3 eV": 0.34, "0 to 1.5 eV": 0.36}, "shares_at_the_fermi_level_percent": {"Ni 3d": 36, "Hf 5d": 34, "Ag 4d": 1, "the rest": 29}, "states_at_the_fermi_level_per_eV_per_atom_of_its_element": {"Hf 5d": 0.4, "Ni 3d": 0.28, "Ag 4d": 0.022}}, "structure": {"cell": {"a": 3.273, "c": 8.417}, "sites": [["Hf", "1a", 0, 0, 0], ["Hf", "1b", 0.5, 0.5, 0.4606], ["Ni", "1a", 0, 0, 0.3052], ["Ni", "1a", 0, 0, 0.6213], ["Ni", "1b", 0.5, 0.5, 0.1424], ["Ag", "1b", 0.5, 0.5, 0.7968]], "relaxed_in": "r²SCAN", "starting_structure": "a calculated one from the Open Quantum Materials Database"}, "ground_state": {"method": "r²SCAN", "program": "our DFT code", "energy_above_hull_meV_per_atom": 105, "magnetic_order": "none"}, "notes_on_the_results": {"notes": ["Within 1.5 eV of the Fermi level the density of states, per eV and atom and averaged over about 0.1 eV, is highest (2.81) at −1.05 eV. It stays above half of that from −2.88 to −0.68 eV, which reaches beyond those 1.5 eV. Within 1.5 eV of the Fermi level it is lowest (0.31) at +0.85 eV."]}, "run_times": {"this_property": ["Our DFT code, r²SCAN single point with density of states (6 atoms, 605 k-points, 3,200-point k-mesh for the density of states): 92 s on 4 vCPUs (Intel Xeon)."]}}